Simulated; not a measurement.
{"formula": "MnHC2O3", "space_group": "P2_1/c", "property": "altermagnetism and spin splitting", "method": {"name": "r²SCAN", "program": "dft", "known_error": "Its classing of a given order agreed with a second analysis for all 137 antiferromagnets in our tests, so it is as sure as the calculated order and structure."}, "notes": ["In the calculated order, spins are opposed in all of the Mn–Mn pairs at 3.19 Å and in none at 3.22 Å. The real crystal's pattern can be another.", "The remaining notes are on the crystal's structure and ground state.", "r²SCAN can choose the wrong magnetic order, or give one to a crystal that really has none."], "caution": "The crystal's structure or ground state is in some doubt; see the notes after the results.", "structure": {"cell": {"a": 3.365, "b": 10.214, "c": 8.686, "beta": 102.14}, "sites": [["Mn", "4e", 0.2025, 0.1159, 0.4202], ["H", "4e", 0.1407, 0.6422, 0.8314], ["C", "4e", 0.3517, 0.082, 0.9451], ["C", "4e", 0.4439, 0.5491, 0.3935], ["O", "4e", 0.1691, 0.1794, 0.8774], ["O", "4e", 0.2198, 0.5971, 0.9316], ["O", "4e", 0.3791, 0.6092, 0.2641]], "relaxed_in": "r²SCAN", "starting_structure": "a measured one from the Crystallography Open Database"}, "values": {"is_altermagnet": false, "largest_spin_moment_within_a_sphere_μB": 4.15, "best_other_order_less_best_altermagnet_meV_per_magnetic_atom": -12}, "ground_state": {"method": "r²SCAN", "program": "dft", "energy_above_hull_meV_per_atom": 245, "magnetic_order": "antiferromagnetic"}, "notes_on_the_results": {"notes": ["It isn't an altermagnet, since a translation takes one spin's atoms to the other's, which makes the two spins' bands the same at every k-point. Of the orders that were searched, the best altermagnet lies 12 meV per Mn higher. That compares the best order of each sort on the structure and k-points of the search's rougher runs, and so leaves out what each gains by relaxing.", "The remaining notes are on the crystal's structure and ground state.", "Without a U, the gap in r²SCAN of a compound with moments on an open d shell can be several times too narrow."]}}